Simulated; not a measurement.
{"formula": "Sc2PtGa8", "space_group": "P4/mmm", "property": "Bader charges", "method": {"name": "r²SCAN, with Bader's analysis of the density", "program": "our DFT code", "known_error": "In our tests on over 100 crystals, our DFT code's and VASP's mean charges of an element differed by 0.01 e in the median, and by about 0.3 e at most, in perchlorates, where our DFT code's match a calculation with all the electrons."}, "notes": ["Sites are numbered by element in the order of the structure's list, and are given only where an element's atoms differ by 0.05 e or more.", "A Bader charge is not an oxidation state: in a salt it's usually smaller, and in an alloy it also counts how the atoms share the space.", "Our own script averages the atoms' charges, and gives any maximum of the density on a bond between two like atoms of a non-metal or metalloid to those atoms.", "Electrons between the atoms, as in an electride, count as an atom's unless the density has a maximum there.", "The values leave out spin–orbit coupling."], "structure": {"cell": {"a": 4.199, "c": 10.705}, "sites": [["Sc", "2g", 0, 0, 0.3158], ["Pt", "1a", 0, 0, 0], ["Ga", "2e", 0, 0.5, 0.5], ["Ga", "2h", 0.5, 0.5, 0.309], ["Ga", "4i", 0, 0.5, 0.1338]], "relaxed_in": "r²SCAN", "starting_structure": "a calculated one from the Alexandria database"}, "values": {"mean_charges_e": {"Sc": 1.43, "Pt": -1.43, "Ga": -0.18}, "charges_of_unlike_sites_e": {"Ga1": -0.5, "Ga2": -0.44, "Ga3": 0.12}, "mean_basin_volumes_Å3": {"Sc": 11.3, "Pt": 22.5, "Ga": 17.9}}, "ground_state": {"method": "r²SCAN", "program": "our DFT code", "energy_above_hull_meV_per_atom": 18, "magnetic_order": "none"}, "run_times": {"this_property": ["Our DFT code, r²SCAN single point with Bader charges (11 atoms, 486 k-points): 32 s on 4 vCPUs (AMD EPYC)."]}}